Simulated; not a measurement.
{"formula": "AgAlCl5", "space_group": "C2/c", "property": "a calculation that gave no result", "of": {"calculation": "a fit to the energies of spin orders", "settings": {"transition": "Néel"}}, "method": {"name": "a fit to the energies of spin orders, for the crystal as relaxed in r²SCAN+rVV10", "program": "The DFT code for the ground state"}, "notes": ["The remaining notes are on the crystal's structure and ground state.", "r²SCAN+rVV10 can choose the wrong magnetic order, or give one to a crystal that really has none."], "caution": "The crystal's structure or ground state is in some doubt; see the notes after the results.", "structure": {"cell": {"a": 9.049, "b": 10.161, "c": 8.642, "beta": 111.03}, "sites": [["Ag", "4a", 0, 0, 0], ["Al", "4e", 0, 0.3262, 0.25], ["Cl", "4e", 0, 0.8937, 0.25], ["Cl", "8f", 0.1398, 0.2031, 0.1477], ["Cl", "8f", 0.1647, 0.4366, 0.4441]], "relaxed_in": "r²SCAN+rVV10", "starting_structure": "a calculated one from the Alexandria database"}, "ground_state": {"method": "r²SCAN+rVV10", "program": "dft", "energy_above_hull_meV_per_atom": 32, "magnetic_order": "antiferromagnetic"}, "notes_on_the_results": {"notes": ["The calculation in r²SCAN+rVV10 gave no ordering temperature. The couplings were to be fitted to the energies of collinear orders. 14 runs were made, in cells of up to 28 atoms, of which 9 are left out, for moments that changed their sizes or directions. The k-meshes have 30 to 63 points. That leaves too few to fix the couplings, so there are no values. Spins that turn over or change size with their order don't follow a Heisenberg model.", "The remaining notes are on the crystal's structure and ground state.", "In r²SCAN+rVV10, a gap as narrow as this crystal's is often half the real one, or less."]}, "run_times": {"this_calculation": ["r²SCAN+rVV10 single point, 19 runs (spin-polarised): from 9 s (14 atoms, 63 k-points) to 49 s (28 atoms, 30 k-points) on 16 vCPUs (Intel Xeon), summing to 8.2 min."]}}